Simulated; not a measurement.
{"formula": "C14H12O3", "space_group": "P-1", "property": "Bader charges", "method": {"name": "r²SCAN+rVV10, with Bader's analysis of the density", "program": "our DFT code", "known_error": "In our tests on over 100 crystals, our DFT code's and VASP's mean charges of an element differed by 0.01 e in the median, and by about 0.3 e at most, in perchlorates, where our DFT code's match a calculation with all the electrons."}, "notes": ["Sites are numbered by element in the order of the structure's list, and are given only where an element's atoms differ by 0.05 e or more.", "A Bader charge is not an oxidation state: in a salt it's usually smaller, and in an alloy it also counts how the atoms share the space.", "Our own script averages the atoms' charges, and gives any maximum of the density on a bond between two like atoms of a non-metal or metalloid to those atoms.", "The remaining notes are on the crystal's structure and ground state.", "In a crystal of molecules, the gap in r²SCAN+rVV10 was typically 35 to 45% narrower than by G₀W₀ in our tests."], "structure": {"cell": {"a": 7.164, "b": 7.399, "c": 11.843, "alpha": 95.95, "beta": 96.78, "gamma": 115.46}, "sites": [["C", "2i", 0.0288, 0.0578, 0.1756], ["C", "2i", 0.0269, 0.8008, 0.3803], ["C", "2i", 0.07, 0.6703, 0.7962], ["C", "2i", 0.0718, 0.3156, 0.5397], ["C", "2i", 0.0918, 0.8594, 0.7767], ["C", "2i", 0.0975, 0.2225, 0.7252], ["C", "2i", 0.0696, 0.4381, 0.1353], ["C", "2i", 0.1753, 0.1671, 0.1083], ["C", "2i", 0.1889, 0.3552, 0.0877], ["C", "2i", 0.2854, 0.4476, 0.5638], ["C", "2i", 0.2576, 0.9389, 0.4035], ["C", "2i", 0.3118, 0.3491, 0.7501], ["C", "2i", 0.3178, 0.093, 0.0632], ["C", "2i", 0.4067, 0.4622, 0.6683], ["H", "2i", 0.0215, 0.6952, 0.542], ["H", "2i", 0.0851, 0.5848, 0.1189], ["H", "2i", 0.1659, 0.6093, 0.7586], ["H", "2i", 0.2048, 0.9457, 0.7261], ["H", "2i", 0.297, 0.4366, 0.0335], ["H", "2i", 0.2896, 0.0941, 0.3929], ["H", "2i", 0.326, -0.0567, 0.4915], ["H", "2i", 0.3565, 0.5394, 0.5008], ["H", "2i", 0.337, 0.8879, 0.3433], ["H", "2i", 0.4001, 0.3608, 0.8336], ["H", "2i", 0.426, 0.4369, 0.3124], ["H", "2i", 0.4625, 0.8463, 0.0253], ["O", "2i", 0.0047, 0.8697, 0.189], ["O", "2i", 0.3204, 0.9322, 0.0795], ["O", "2i", 0.4485, 0.2173, 0.0045]], "relaxed_in": "r²SCAN+rVV10", "starting_structure": "a measured one from the Crystallography Open Database"}, "values": {"mean_charges_e": {"C": 0.17, "H": 0.11, "O": -1.22}, "charges_of_unlike_sites_e": {"C1": 0.52, "C2": 0.01, "C3": -0.04, "C4": -0.04, "C5": -0.02, "C6": 0.44, "C7": -0.02, "C8": 0.0, "C9": -0.03, "C10": -0.05, "C11": -0.01, "C12": -0.03, "C13": 1.64, "C14": -0.05, "H1": 0.05, "H2": 0.1, "H3": 0.07, "H4": 0.06, "H5": 0.09, "H6": 0.03, "H7": 0.02, "H8": 0.05, "H9": 0.04, "H10": 0.09, "H11": 0.06, "H12": 0.66, "O1": -1.19, "O2": -1.24, "O3": -1.24}, "mean_basin_volumes_Å3": {"C": 10.4, "H": 6.3, "O": 15.4}}, "ground_state": {"method": "r²SCAN+rVV10", "program": "our DFT code", "energy_above_hull_meV_per_atom": 187, "magnetic_order": "none"}, "notes_on_the_results": {"notes": ["The basins leave out 4% of the cell, where the density is under 0.001 electrons per bohr³.", "The remaining notes are on the crystal's structure and ground state.", "Its volume ends 7% smaller and its cell's c ends 7% shorter than in the measured structure from which it began. The calculation leaves out thermal and zero-point expansion."]}, "run_times": {"this_property": ["Our DFT code, r²SCAN+rVV10 single point with Bader charges (58 atoms, 90 k-points): 54 s on 16 vCPUs (Intel Xeon)."]}}